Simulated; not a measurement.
{"property": "migration barrier of a dopant or an impurity", "host": "Ir", "host_structure": "fcc", "guest": "He", "defect": "interstitial He", "definition": "The highest point of the lowest path that was found on which the guest can travel without end in at least one direction, counted from the defect's lowest form (a form is a relaxed local minimum). As for diffusion in equilibrium, the path needn't pass through that form, though a guest that starts there has to get out of it first. The guest may take a host atom's site while that atom stays beside it (within 3.3 Å for the lowest form, unless the path has a lower one, and about 4.7 Å on the way). It leaves out the energy to form the defect, and any trapping at others.", "method": "Plane-wave PAW DFT in our DFT code, on the host's r²SCAN lattice, with the supercell fixed and all atoms free. Forms were relaxed from many starts and joined by climbing-image elastic bands, in r²SCAN at 420 eV, in 108 sites with 2×2×2 k-points. In all it took 10 relaxations and 23 bands in r²SCAN. r²SCAN's barrier is from single points on the deciding structures, at 520 eV with 4×4×4 k-points. It has no spin polarisation. There is no zero-point, thermal, spin–orbit or added dispersion term.", "known_errors": "r²SCAN missed 13 measured barriers of H, C, N and O in elemental metals by 0.18 eV on average (at worst 0.60 too high). No compound was checked. The search can miss a lower form or path. A second one, with other random starts and twice the effort, moved 3 of 97 barriers by over 0.1 eV. VASP, on the same structures, came within 0.02 eV of 18 r²SCAN barriers of closed-shell defects in hosts with a gap, on average, and 0.11 at worst.", "migration_barrier_eV": {"r2SCAN": 0.16}, "r2SCAN_barrier_is_for_travel": "in all three dimensions", "directions": {"about": "These are r²SCAN's as relaxed, and those by extent count from form A. Directions and planes are in the conventional cell, and stand for their equivalents, which together may span more dimensions than one path does. All but the lowest had a lighter search, and so are upper bounds.", "r2SCAN_barriers_by_extent_of_travel_eV": {"in all three dimensions": 0.19}}, "path": {"about": "Structures and energies here are r²SCAN's as relaxed, before the final single points, and energies count from form A. A letter stands for all of a form's copies by symmetry, and a hop may be taken either way. Up to five of the lowest forms are listed, with those on the path. Other atoms than those named may lie well off their sites.", "forms": {"A": {"r2SCAN_energy_eV": 0.0, "is": "He between the sites. Nearest to the guest are 2 Ir at 1.74 Å."}, "B": {"r2SCAN_energy_eV": 0.01, "is": "He between the sites. Nearest to the guest are 3 Ir at 1.81 to 1.84 Å."}}, "hops": [{"hop": 1, "between": ["A", "B"], "largest_moves": "He by 0.4 Å", "r2SCAN_energies_along_it_eV": [0.0, 0.0, 0.01, 0.01, 0.01]}, {"hop": 2, "between": ["A", "A"], "largest_moves": "He by 2.0 Å", "r2SCAN_energies_along_it_eV": [0.0, 0.01, 0.05, 0.19, 0.08, 0.0, 0.01, 0.0], "is_the_highest": true}], "a_sequence_of_hops_that_repeats": [1, 1, 2], "at_the_highest_saddle": "Nearest to the guest are 2 Ir at 1.67 Å."}, "r2SCAN_as_relaxed_by_sites_in_the_supercell_eV": {"108": 0.19}, "structures": {"about": "The cells are the host's r²SCAN ones. The atoms are those within 4.5 Å of the guest, in Å from it, as r²SCAN relaxed them. The saddle needn't lie beside the lowest form.", "space_group": "Fm-3m (225)", "conventional_cell_ang": [[3.844, 0.0, 0.0], [0.0, 3.844, 0.0], [0.0, 0.0, 3.844]], "supercell_ang": [[0.0, 0.0, 11.533], [11.533, 0.0, 0.0], [0.0, 11.533, 0.0]], "lowest_form": ["He 0.00 0.00 0.00", "Ir -0.64 0.01 -1.61", "Ir 1.61 0.01 0.64", "Ir -0.55 -2.03 0.55", "Ir -0.55 2.04 0.55", "Ir -2.46 0.01 0.52", "Ir -0.52 0.01 2.46", "Ir 1.39 -1.91 -1.39", "Ir 1.39 1.93 -1.39", "Ir -2.46 -1.93 -1.41", "Ir 1.41 -1.93 2.46", "Ir -2.46 1.94 -1.41", "Ir 1.41 1.94 2.46", "Ir 1.41 0.01 -3.33", "Ir 3.33 0.01 -1.41", "Ir -0.53 -1.94 -3.35", "Ir 3.35 -1.94 0.53", "Ir -0.52 1.95 -3.35", "Ir 3.35 1.95 0.53", "Ir -2.44 -1.92 2.44", "Ir -2.44 1.93 2.44", "Ir -0.52 -3.84 -1.41", "Ir 1.41 -3.84 0.52", "Ir -0.52 3.86 -1.41", "Ir 1.41 3.86 0.52", "Ir -2.47 0.01 -3.37", "Ir 3.37 0.01 2.47"], "highest_saddle": ["He 0.00 0.00 0.00", "Ir 0.00 1.18 -1.18", "Ir 0.00 -1.18 1.18", "Ir 1.97 0.97 0.97", "Ir 1.97 -0.97 -0.97", "Ir -1.98 0.97 0.97", "Ir -1.98 -0.97 -0.97", "Ir 0.00 2.87 0.95", "Ir 0.00 0.95 2.87", "Ir 0.00 -2.87 -0.95", "Ir 0.00 -0.95 -2.87", "Ir 1.95 2.92 -0.98", "Ir 1.95 -2.92 0.98", "Ir 1.95 -0.98 2.92", "Ir 1.95 0.98 -2.92", "Ir -1.95 2.92 -0.98", "Ir -1.95 0.98 -2.92", "Ir -1.95 -0.98 2.92", "Ir -1.95 -2.92 0.98", "Ir 3.85 0.96 -0.96", "Ir 3.85 -0.96 0.96", "Ir -3.85 0.96 -0.96", "Ir -3.85 -0.96 0.96", "Ir 0.00 2.95 -2.95", "Ir 0.00 -2.95 2.95"]}, "warnings_in_any_run_including_those_set_aside": {"cutoff_below_recommended": "The cutoff of 520 eV is below the recommended 700 eV.", "barrier_in_doubt": "The path is highest at an end point, so it has no barrier, to the accuracy of force_tolerance.", "neb_end_point": "The last end point is at least 0.008 eV higher than another geometry on the same side of the energy maximum, so the barrier from this end point is underestimated."}, "run_times": ["a stretch of the search, which is many r²SCAN relaxations and elastic bands, in our DFT code, 4 runs (109 atoms): 3,268 to 6,991 s each on 16 vCPUs (AMD EPYC).", "r²SCAN single point, at the higher cutoff and on the finer mesh, in our DFT code, 4 runs (109 atoms): 267 to 393 s each on 16 vCPUs (AMD EPYC)."]}